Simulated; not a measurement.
{"formula": "MnRh3", "space_group": "Cmmm", "property": "magnetocrystalline anisotropy and orbital moments", "method": {"name": "r²SCAN with spin–orbit coupling, in the projected form, by second variation, summed by tetrahedra", "program": "dft", "known_error": "On 20 ferromagnetic metals in our tests, given their measured structures and orders, it had the measured easy direction for 16 and the anisotropy constant within a factor of two for 10, but another order can reverse its sign. r²SCAN has no unique form for spins that can tilt. On 60 random magnets with small cells, in the DFT code but with smearing, older PAW data and coarser k-meshes, the spin–orbit part in its multicollinear form, which we trust less, differed from the projected form's by a median of 21%, and had the other sign for 6. In the projected form, second variation came within 10% of self-consistent runs for 56 of the 58 of those that had both."}, "notes": ["In the calculated order, spins are opposed in half of the Mn–Mn pairs at 2.71 Å. The real crystal's pattern can be another.", "The anisotropy is for 0 K, and includes the dipolar energy. We haven't tested the orbital moments against measurements.", "An element's sites are numbered as they come in the structure.", "The remaining notes are on the crystal's structure and ground state.", "A non-collinear magnetic order, of which none was calculated, may be lower.", "r²SCAN can give a metal moments that are too large, or that the real one lacks, and can choose the wrong order."], "caution": "Some of these results are doubtful; see the notes after them.", "structure": {"cell": {"a": 5.386, "b": 7.529, "c": 2.712}, "sites": [["Mn", "2a", 0, 0, 0], ["Rh", "2b", 0.5, 0, 0], ["Rh", "4f", 0.25, 0.25, 0.5]], "relaxed_in": "r²SCAN", "starting_structure": "a calculated one from the Alexandria database"}, "values": {"anisotropy_constant_MJ_per_m3": 0.081, "anisotropy_energy_meV_per_magnetic_atom": 0.028, "easy_axis": "c", "hard_axis": "a", "direction_is_clear_of_the_k_point_error": false, "orbital_moments_μB": {"spins along c": {"Mn": 0.028, "Rh1": 0.021}, "spins along b": {"Mn": 0.022, "Rh1": 0.018}}}, "ground_state": {"method": "r²SCAN", "program": "dft", "energy_above_hull_meV_per_atom": 2, "magnetic_order": "antiferromagnetic"}, "notes_on_the_results": {"notes": ["Spin–orbit coupling is added to the collinear state by second variation. In r²SCAN the spin moments within atomic spheres are Mn ±3.80, Rh1 ±0.07 μB.", "The easiest direction comes out as c. Spins along b cost 0.028 meV per magnetic atom more, and along a, the hardest, 0.505. The barrier between the first two is K = 0.081 MJ/m³, to within about 0.069 from the k-points and how they are summed. K is too near its error, so which direction is easier isn't settled.", "In meV per magnetic atom, the energy along b less that along c is made of +0.0126 from spin–orbit coupling in second variation with smearing, +0.0101 from removing the smearing and +0.0049 from the dipolar fields between the atoms (without a sample's shape). Half the change in each element's spin–orbit energy is Mn +0.0814, Rh −0.0499. That splits what two elements cause together equally between them, and would add up to the first part if second order were exact. Here the shares add up to +0.0314, which is far from it, so they are at best a rough guide to which element causes the anisotropy.", "Orbital moments are means over a site's atoms, projected on orthogonalised (Löwdin) atomic orbitals, in second variation, and positive where parallel to the atom's spin.", "The elements' parts nearly cancel, so second variation may be far off a self-consistent result.", "The dipolar part is summed over the spin density of the run without spin–orbit coupling. It leaves out each atom's field on itself, taking an atom to be all the points that lie nearest to it.", "In its projected form, r²SCAN sees the spin density only along the direction that is being tested, so a tilt of the spins away from that direction has no exchange field.", "The finest k-mesh has 1,536 points. The directions' energies are summed on it by tetrahedra, which have no smearing but converge more slowly with the k-mesh. The density, the spin and orbital moments and the elements' shares have a Gaussian smearing of 0.1 eV. The PAW data and the cutoff, of 528 eV, are the defaults of the DFT code.", "The remaining notes are on the crystal's structure and ground state.", "In its magnetic order, a distortion shifts atoms by up to 0.03 Å, which is averaged out in the structure that is given."]}, "run_times": {"this_property": ["r²SCAN single point (16 atoms, 192 k-points, spin-polarised): 35 s on 8 vCPUs (Intel Xeon).", "NumPy and SciPy, dipolar sum over the spin density: 8 s on 8 vCPUs (Intel Xeon).", "r²SCAN single point with force-theorem magnetic anisotropy, continued from the converged state (16 atoms, 192 k-points, 1,536-point k-mesh for the non-self-consistent bands, spin-polarised): 6.0 min on 8 vCPUs (Intel Xeon).", "Together these used 54 vCPU-minutes."]}}